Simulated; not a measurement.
{"formula": "CdMnSnCl6", "space_group": "P-31c", "property": "Mössbauer parameters", "of": {"nucleus": "119Sn"}, "method": {"name": "r²SCAN+rVV10", "program": "dft", "known_error": "In our tests its isomer shifts missed 27 measured ones by 0.12 mm/s on average, and its splittings were typically a quarter off, and too large for tin(II)."}, "notes": ["The parameters are for atoms at rest. Velocities are for the γ ray of 23.87 keV. They are calculated without the U, on the structure and in the magnetic order that r²SCAN+U+rVV10 gave. The splitting has the sign of eQVzz, for the excited level's tabulated quadrupole moment Q of −132 mb (Stone, IAEA, INDC(NDS)-0833, 2021).", "The hyperfine field rests on the calculated magnetic order, leaves out its orbital and dipolar parts, and isn't given as a value. At Sb in Pd₂MnSb it was 15% too large (Phys. Rev. C 13, OSTI 7362589).", "The isomer shift is against CaSnO₃ or SnO₂, from the density at the nucleus by a straight line that is fitted to the measured shifts of 27 sites. How well it ranks similar crystals hasn't been tested.", "Spin–orbit coupling is left out, which can move the gradients at and beside Sn. In our tests it moved some heavy elements' by next to nothing, and Bi's in Bi₂Se₃ by over half.", "The gradients are those of the magnetic state, whose order, uneven filling of the orbitals or slight distortion can give a site a gradient or an asymmetry that the structure's symmetry forbids.", "The remaining notes are on the crystal's structure and ground state.", "In our tests on five chlorides and bromides, the gap in r²SCAN with a U was up to 1.5 eV too narrow.", "With spin–orbit coupling a gap in r²SCAN+U+rVV10 is usually too narrow, so it needn't be nearer the real one than the gap without.", "r²SCAN+U+rVV10 can choose the wrong magnetic order, or give one to a crystal that really has none."], "structure": {"cell": {"a": 6.607, "c": 12.178}, "sites": [["Cd", "2c", "1/3", "2/3", 0.25], ["Mn", "2d", "2/3", "1/3", 0.25], ["Sn", "2b", 0, 0, 0], ["Cl", "12i", 0.01, 0.3615, 0.6306]], "relaxed_in": "r²SCAN+U+rVV10 (U = 1.7 eV on Mn)", "starting_structure": "a calculated one from the Alexandria database"}, "values": {"sites": {"Sn": {"isomer_shift_mm_per_s": 4.37, "quadrupole_splitting_mm_per_s": 0.0, "Vzz_1e21_V_per_m2": 0.052, "asymmetry": 0, "Vzz_axis": "along c", "contact_hyperfine_field_T": null}}}, "ground_state": {"method": "r²SCAN+U+rVV10", "program": "dft", "energy_above_hull_meV_per_atom": 27, "magnetic_order": "antiferromagnetic"}, "notes_on_the_results": {"notes": ["At Sn the calculation gives a contact hyperfine field of zero.", "By Löwdin's projections, Sn's valence shell holds 1.96 s and 1.25 p electrons, of which the p orbital along the axis of Vzz holds 0.42 electrons, and the two across it 0.42 each on average. These counts move charge from anions to cations, so they compare only between sites with like neighbours, and to about 0.03 electron. In our tests an imbalance of under 0.2 electron followed the gradient poorly. In a few test crystals an s electron was worth about +3.6 mm/s of shift, and a p electron −0.4."]}, "run_times": {"this_property": ["r²SCAN+rVV10 single point (18 atoms, 32 k-points, spin-polarised): 35 s on 4 vCPUs (Intel Xeon).", "r²SCAN+rVV10 single point (18 atoms, 108 k-points, spin-polarised): 26 s on 16 vCPUs (Intel Xeon).", "r²SCAN+rVV10 single point with electric field gradients (18 atoms, 108 k-points, spin-polarised): 57 s on 16 vCPUs (Intel Xeon).", "r²SCAN+rVV10 single point (18 atoms, 108 k-points, spin-polarised): 59 s on 16 vCPUs (Intel Xeon).", "Together these used 40 vCPU-minutes."]}}